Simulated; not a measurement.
{"material": "amorphous SiO₂/largely crystalline HfO₂ with an oxide layer of 75% Ba and 25% Ge", "family": "dipole layers between amorphous silica and largely crystalline hafnia", "design": {"dopant": "Ba", "codopant": "Ge", "share": 25}, "added_cations_1e14_per_cm2": {"Ba": 5.44, "Ge": 1.81}, "method": "Learned potentials made this structure. NEP89 quenched the two films, and PET-MAD relaxed them, and then, with every mass set to 25 u, melted the middle of the stack at 5000 K, held it at 3200 K for 4.5 ps, cooled it to 1400 K in 9 ps and then to 100 K, and relaxed it. r²SCAN at 500 eV (PAW, Γ point, dipole correction) then relaxed it for up to 12 steps, towards 0.12 eV/Å. Atoms tagged 0 stayed where the potentials put them, and those tagged 2 moved as one body. The undoped stacks' and crystalline oxides' values were calculated beforehand in the DFT code, with the same PAW files. A threshold shift is the vacuum step of a blank, which is the same stack with a layer of HfO₂, less this stack's.", "check_against_measurements": "This method missed its check: for six elements, differences between mean shifts were 0.32 V off, where 0.25 was allowed and predicting no change gives 0.44. That supports a large change's direction, and not its size. The other quantities are unchecked. No measured shift was compared for Ba. No measured shift was compared for Ge.", "limits": "There is no silicon channel, gate metal or fixed charge, and the layer was put at the interface by hand. The potentials have no explicit long-range electrostatics. PET-MAD's energies favour large dipoles more than r²SCAN's do, so it probably exaggerates differences between layers. The slab's free faces can set its gap. The melt's height is fixed by an assumed volume for each oxide, which the added thickness mostly repeats.", "note": "This is one small glass. Its step scatters from glass to glass by 0.6 to 1.2 V, depending on the layer, so only the mean of many is a prediction. A state's shares are as the DFT code divides it among the atoms, and another division would give other shares.", "zero_of_the_shifts": "The blank only adds HfO₂ to HfO₂, which should shift nothing, yet its vacuum step lies 0.26 ± 0.05 V from that of the stack with no layer, for an unknown cause. So the zero of these shifts is unsure by about that much, and those from the blank were mostly more negative than the measured ones.", "threshold_shift_of_all_cells_V": {"mean": -1.152, "standard_error": 0.093, "cells": 126, "mean_from_the_stack_with_no_layer": -0.889}, "r2SCAN": {"vacuum_step_hafnia_less_silica_eV": 1.99, "slab_gap_eV": 2.215, "highest_filled_state_shares": {"Si": 0.0, "O": 0.96, "Hf": 0.03, "Ba": 0.0, "Ge": 0.0}, "lowest_empty_state_shares": {"Si": 0.3, "O": 0.69, "Hf": 0.0, "Ba": 0.02, "Ge": 0.0}, "threshold_shift_V": -3.822, "largest_force_left_eV_per_angstrom": 0.069, "dopants": {"Ba": {"effective_coordination_number": 5.52, "oxygen_bond_angstrom": 2.698, "share_of_its_oxygens_on_Si": 0.78, "share_of_its_oxygens_on_Hf": 0.37}, "Ge": {"effective_coordination_number": 3.95, "oxygen_bond_angstrom": 1.75, "share_of_its_oxygens_on_Si": 0.38, "share_of_its_oxygens_on_Hf": 0.62}}, "Si_O_Si_bridges": 40, "oxygens_on_one_Si": 16, "O_O_bonds": 0}, "structure_from_the_learned_potentials": {"cell_angstrom": [10.5, 10.5, 30.0], "elements": "Si O O O O Si O Si O O O O O O O O Si O O O O Si Si O Si Si Si Si O O O O O O O O O Si O O O Si Si O O O Si O Si Si Si Si O O Si O O O O O O O Si Si O O Si Si O Si O O Hf O O O Hf O O Hf O Hf Hf Hf O O O Hf Hf Hf O O O O O O O O O O O Hf O Hf Hf O O O Hf Hf O Hf O Hf O O O O O Hf Hf O O O O O Hf O O O O Hf Hf O Hf O O O O O O O Hf Hf Ba O O O O Ba Ge Ge O Ba Ba O O O O O Ba Ba", "tags": "111110011001101000000000011101110111111111001001100110110110101100000001212111111121211212121212122122221121111111212222212221112212211122221222111111111111111111", "positions_angstrom": [[1.725, 10.262, 11.72], [6.448, 6.332, 11.934], [8.559, 1.735, 11.412], [2.025, 8.778, 12.121], [4.413, 0.219, 10.644], [8.188, 0.898, 6.987], [1.486, 5.811, 5.339], [5.585, 2.867, 13.89], [1.506, 5.488, 12.637], [5.612, 6.841, 7.335], [10.018, 4.666, 8.598], [7.329, 3.896, 11.267], [5.45, 4.533, 18.824], [2.063, 1.444, 7.958], [8.783, 9.623, 10.545], [3.98, 1.221, 6.01], [5.26, 0.381, 6.581], [0.76, 6.857, 7.654], [5.217, 0.581, 8.181], [10.128, 4.132, 6.091], [8.543, 2.496, 7.314], [6.962, 6.324, 8.134], [1.515, 7.2, 6.248], [6.756, 0.891, 6.175], [4.861, 9.972, 9.289], [1.014, 4.644, 11.372], [8.748, 3.342, 11.777], [7.074, 1.335, 17.999], [9.312, 0.175, 6.013], [4.723, 4.65, 10.945], [8.994, 6.449, 16.448], [5.119, 10.011, 13.292], [3.102, 7.544, 6.461], [0.178, 0.279, 11.991], [7.006, 2.208, 14.497], [2.812, 0.814, 12.418], [6.242, 9.289, 9.833], [4.464, 0.557, 12.336], [1.855, 0.008, 10.06], [10.183, 1.316, 9.563], [6.535, 5.544, 9.428], [8.582, 2.697, 14.774], [1.259, 4.335, 6.052], [4.125, 8.691, 8.596], [1.492, 5.567, 9.988], [7.865, 5.227, 7.268], [2.407, 1.551, 6.328], [6.99, 8.155, 16.458], [7.495, 6.699, 15.948], [0.943, 5.465, 8.475], [9.067, 4.085, 7.347], [7.76, 9.18, 9.314], [5.179, 2.052, 12.451], [0.387, 9.993, 7.878], [9.519, 0.572, 10.886], [9.5, 1.389, 15.089], [1.448, 0.438, 5.632], [9.083, 3.315, 13.345], [4.581, 6.747, 13.739], [7.754, 7.709, 8.566], [9.91, 4.301, 11.197], [8.077, 10.421, 8.333], [6.256, 5.053, 10.945], [5.992, 6.066, 13.518], [0.643, 8.482, 5.695], [5.111, 9.277, 6.256], [0.287, 9.986, 6.254], [4.492, 8.036, 7.139], [2.027, 2.975, 5.594], [0.948, 0.635, 8.879], [1.867, 4.512, 7.555], [1.753, 3.223, 11.32], [8.37, 9.701, 23.123], [1.657, 1.901, 16.71], [4.489, 9.694, 24.609], [3.119, 1.006, 18.958], [9.381, 0.87, 20.546], [2.635, 4.398, 19.018], [8.93, 3.992, 15.688], [1.621, 2.672, 18.538], [5.795, 7.386, 18.712], [4.662, 7.899, 20.487], [0.535, 0.939, 24.22], [0.498, 0.221, 16.075], [7.255, 0.952, 22.84], [5.802, 5.935, 20.885], [8.721, 8.274, 18.714], [5.787, 0.947, 24.234], [6.962, 9.067, 18.348], [3.127, 6.185, 23.129], [3.418, 9.768, 21.03], [1.68, 9.687, 24.647], [3.25, 6.275, 20.805], [4.49, 6.188, 24.611], [3.292, 2.632, 20.977], [1.682, 6.184, 24.648], [8.147, 4.909, 18.684], [6.935, 6.2, 24.661], [1.685, 2.686, 24.647], [8.507, 2.676, 20.939], [4.54, 4.444, 22.646], [0.538, 7.937, 24.224], [4.536, 0.942, 22.648], [0.537, 4.437, 24.223], [10.203, 7.817, 17.305], [5.948, 4.428, 13.644], [4.492, 2.696, 24.602], [6.726, 0.12, 16.924], [2.274, 6.389, 18.573], [9.591, 7.909, 20.568], [3.799, 6.244, 17.186], [1.947, 9.894, 19.531], [3.126, 8.208, 19.06], [7.264, 4.553, 20.43], [9.782, 0.951, 22.636], [0.551, 1.368, 19.56], [9.787, 7.946, 22.64], [4.54, 7.936, 22.651], [9.74, 9.7, 24.594], [5.786, 4.447, 24.236], [8.373, 6.2, 23.129], [0.384, 9.577, 20.659], [7.258, 7.948, 22.843], [6.935, 2.698, 24.656], [6.932, 9.698, 24.653], [5.694, 9.638, 19.881], [4.253, 4.428, 20.513], [0.964, 9.609, 17.735], [2.009, 0.937, 22.832], [9.741, 6.195, 24.602], [5.814, 3.023, 20.792], [8.371, 2.701, 23.125], [3.126, 9.688, 23.13], [8.432, 9.594, 21.073], [4.694, 1.187, 20.401], [0.491, 7.166, 19.274], [9.784, 4.449, 22.64], [2.013, 7.936, 22.839], [7.257, 4.454, 22.845], [2.009, 4.436, 22.834], [7.914, 2.519, 17.382], [9.743, 2.697, 24.596], [5.788, 7.944, 24.238], [3.125, 2.688, 23.125], [3.672, 2.782, 9.91], [1.959, 10.243, 14.995], [7.278, 6.712, 14.318], [1.297, 6.746, 16.848], [5.626, 1.629, 18.614], [1.814, 2.923, 14.0], [8.927, 3.986, 17.463], [5.381, 5.904, 17.766], [6.471, 5.55, 16.46], [4.07, 0.648, 16.411], [7.556, 9.786, 14.459], [0.06, 3.766, 17.989], [8.052, 0.468, 18.981], [8.51, 6.22, 21.03], [9.854, 9.064, 15.754], [4.318, 2.632, 14.825], [3.578, 6.993, 11.305], [2.306, 7.565, 14.605]]}, "structure_after_r2SCAN": {"cell_angstrom": [10.5, 10.5, 30.0], "elements": "Si O O O O Si O Si O O O O O O O O Si O O O O Si Si O Si Si Si Si O O O O O O O O O Si O O O Si Si O O O Si O Si Si Si Si O O Si O O O O O O O Si Si O O Si Si O Si O O Hf O O O Hf O O Hf O Hf Hf Hf O O O Hf Hf Hf O O O O O O O O O O O Hf O Hf Hf O O O Hf Hf O Hf O Hf O O O O O Hf Hf O O O O O Hf O O O O Hf Hf O Hf O O O O O O O Hf Hf Ba O O O O Ba Ge Ge O Ba Ba O O O O O Ba Ba", "tags": "111110011001101000000000011101110111111111001001100110110110101100000001212111111121211212121212122122221121111111212222212221112212211122221222111111111111111111", "positions_angstrom": [[1.428, 10.198, 11.751], [5.919, 6.238, 12.041], [8.363, 1.821, 11.224], [1.534, 8.71, 12.176], [4.228, 0.196, 10.558], [8.188, 0.898, 6.987], [1.486, 5.811, 5.339], [5.04, 2.685, 13.927], [1.036, 5.716, 12.648], [5.612, 6.841, 7.335], [10.018, 4.666, 8.598], [6.949, 3.89, 11.353], [4.455, 4.279, 18.95], [2.063, 1.444, 7.958], [8.78, 9.671, 10.509], [3.98, 1.221, 6.01], [5.26, 0.381, 6.581], [0.76, 6.857, 7.654], [5.217, 0.581, 8.181], [10.128, 4.132, 6.091], [8.543, 2.496, 7.314], [6.962, 6.324, 8.134], [1.515, 7.2, 6.248], [6.756, 0.891, 6.175], [4.861, 9.972, 9.289], [0.661, 4.72, 11.484], [8.4, 3.369, 11.812], [6.112, 1.106, 18.098], [9.312, 0.175, 6.013], [4.48, 4.775, 10.493], [8.023, 6.246, 16.653], [4.807, 9.698, 13.01], [3.102, 7.544, 6.461], [-0.008, 0.461, 11.994], [6.475, 2.076, 14.472], [2.568, 0.686, 12.407], [6.243, 9.331, 9.853], [4.197, 0.406, 12.25], [1.694, -0.084, 10.097], [10.181, 1.382, 9.508], [6.664, 5.644, 9.52], [8.017, 2.566, 14.797], [1.259, 4.335, 6.052], [4.125, 8.691, 8.596], [1.352, 5.495, 10.034], [7.865, 5.227, 7.268], [2.407, 1.551, 6.328], [5.998, 7.947, 16.602], [6.541, 6.495, 16.133], [0.943, 5.465, 8.475], [9.067, 4.085, 7.347], [7.754, 9.18, 9.315], [4.832, 1.91, 12.436], [0.387, 9.993, 7.878], [9.401, 0.684, 10.812], [8.889, 1.234, 15.094], [1.448, 0.438, 5.632], [8.629, 3.214, 13.4], [3.901, 6.548, 13.732], [7.754, 7.709, 8.566], [9.552, 4.371, 11.268], [8.077, 10.421, 8.333], [5.982, 5.098, 10.884], [5.332, 5.888, 13.574], [0.643, 8.482, 5.695], [5.111, 9.277, 6.256], [0.287, 9.986, 6.254], [4.492, 8.036, 7.139], [2.027, 2.975, 5.594], [0.948, 0.635, 8.879], [1.867, 4.512, 7.555], [1.388, 3.294, 11.596], [7.189, 9.419, 23.218], [0.776, 1.67, 16.927], [3.308, 9.412, 24.704], [2.152, 0.695, 19.082], [8.339, 0.576, 20.671], [1.649, 4.16, 19.081], [8.22, 3.771, 15.841], [0.699, 2.377, 18.82], [4.793, 7.143, 18.838], [3.584, 7.618, 20.615], [-0.646, 0.658, 24.315], [-0.29, 0.01, 16.179], [6.074, 0.67, 22.935], [4.675, 5.675, 21.008], [7.723, 8.06, 18.797], [4.606, 0.665, 24.329], [5.946, 8.84, 18.515], [1.946, 5.903, 23.224], [2.31, 9.457, 21.155], [0.499, 9.405, 24.743], [2.131, 6.025, 20.875], [3.308, 5.907, 24.706], [2.127, 2.37, 21.001], [0.501, 5.902, 24.743], [7.123, 4.557, 18.774], [5.754, 5.919, 24.757], [0.503, 2.404, 24.742], [7.375, 2.379, 21.014], [3.358, 4.163, 22.741], [-0.644, 7.656, 24.32], [3.354, 0.66, 22.743], [-0.645, 4.155, 24.318], [9.254, 7.626, 17.411], [5.272, 4.256, 13.633], [3.311, 2.415, 24.698], [5.725, -0.113, 17.042], [1.248, 6.145, 18.674], [8.509, 7.617, 20.659], [2.815, 5.982, 17.284], [0.891, 9.634, 19.696], [2.092, 7.948, 19.15], [6.199, 4.272, 20.521], [8.601, 0.67, 22.731], [-0.41, 1.038, 19.785], [8.606, 7.664, 22.736], [3.358, 7.655, 22.746], [8.558, 9.419, 24.689], [4.605, 4.165, 24.331], [7.192, 5.919, 23.224], [-0.714, 9.264, 20.767], [6.076, 7.667, 22.938], [5.754, 2.416, 24.751], [5.751, 9.416, 24.748], [4.605, 9.414, 20.002], [3.168, 4.18, 20.621], [0.031, 9.384, 17.837], [0.828, 0.655, 22.927], [8.56, 5.913, 24.697], [4.674, 2.745, 20.946], [7.19, 2.42, 23.22], [1.944, 9.406, 23.226], [7.316, 9.306, 21.142], [3.668, 0.938, 20.542], [-0.555, 6.88, 19.358], [8.603, 4.167, 22.735], [0.832, 7.654, 22.934], [6.076, 4.172, 22.94], [0.828, 4.155, 22.929], [6.96, 2.227, 17.362], [8.562, 2.415, 24.691], [4.607, 7.662, 24.333], [1.944, 2.407, 23.22], [3.286, 2.773, 10.183], [1.191, 10.133, 15.058], [6.515, 6.52, 14.49], [0.327, 6.549, 16.916], [4.69, 1.424, 18.753], [1.208, 2.481, 14.133], [8.004, 3.653, 17.615], [4.393, 5.657, 17.893], [5.481, 5.343, 16.556], [3.184, 0.508, 16.682], [6.794, 9.61, 14.705], [-0.929, 3.385, 18.273], [7.091, 0.228, 19.05], [7.372, 5.947, 21.103], [9.002, 8.892, 15.824], [3.768, 2.301, 14.796], [3.227, 7.081, 11.373], [1.551, 7.308, 14.734]]}, "run_times": ["melt and quench of 2 cells with the learned potential PET-MAD, 64 runs (162 atoms): 2,371 to 5,927 s each on 4 vCPUs (AMD EPYC, Intel Xeon).", "r²SCAN relaxation, 126 runs (162 atoms): 121 to 983 s each on 16 vCPUs (AMD EPYC, Intel Xeon).", "HSE06 single point, 4 runs (162 atoms): 377 to 1,024 s each on 16 vCPUs (AMD EPYC, Intel Xeon).", "r²SCAN relaxation (162 atoms): 635 s on 16 vCPUs (AMD EPYC)."]}